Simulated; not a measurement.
{"formula": "RaSeCl", "space_group": "Immm", "property": "spin–orbit splittings at the band edges", "method": {"name": "r²SCAN with spin–orbit coupling", "program": "dft", "known_error": "In our tests on 11 semiconductors with no atom heavier than tellurium, r²SCAN's split-off energies were typically 5% under the measured ones (in Carrier and Wei, arXiv:cond-mat/0403409), while its gaps are usually too narrow, and its spin splittings have had only one test against measurement (Sakano et al., arXiv:1205.3005)."}, "notes": ["The bands, and so the gap, were made self-consistent with spin–orbit coupling, with no atom moved.", "The crystal has an inversion, which with time reversal keeps every level twofold, so no band's spins are split.", "Coordinates of k are in the reciprocal axes of the conventional cell.", "The remaining notes are on the crystal's structure and ground state.", "Nearly all the compounds of Ra from which the hull is built are copies of like elements' compounds, so a missing competing phase is likelier than usual.", "The gap in r²SCAN+rVV10 is typically 20 to 30% too narrow, by our tests."], "values": {"r²SCAN_gap_without_the_coupling_eV": 1.51, "r²SCAN_gap_with_the_coupling_eV": 1.42, "valence_top_at": "zone-boundary point k = (0, 0, 1)", "conduction_bottom_at": "near k = (0, 0.5, 0)", "valence_spin_splitting_meV": 0, "valence_spin_splitting_coefficient_α_eV_Å": 0, "conduction_spin_splitting_meV": 0, "conduction_spin_splitting_coefficient_α_eV_Å": 0}, "structure": {"cell": {"a": 4.745, "b": 5.83, "c": 15.653}, "sites": [["Ra", "4i", 0, 0, 0.3615], ["Se", "4g", 0, 0.2926, 0], ["Cl", "4j", 0.5, 0, 0.2233]], "relaxed_in": "r²SCAN+rVV10", "starting_structure": "a guess, made by putting other elements into another crystal's structure, with its cell estimated from like compounds, by learned potentials and a fit to DFT's volumes"}, "ground_state": {"method": "r²SCAN+rVV10", "program": "dft", "energy_above_hull_meV_per_atom": 39, "magnetic_order": "none"}, "notes_on_the_results": {"notes": ["Without the coupling, neither edge is a threefold level that lies clear of the other bands, so no split-off energy is given."]}, "run_times": {"this_property": ["r²SCAN single point, 2 runs (6 atoms): 8 s (48 k-points) and 18 s (200 k-points) on 4 vCPUs (Intel Xeon).", "r²SCAN single point with band energies, 3 runs (6 atoms, 48 k-points): from 7 s (bands at 26 k-points) to 20 s (bands at 63 k-points) on 4 vCPUs (Intel Xeon), summing to 39 s.", "r²SCAN+SOC single point with band energies (6 atoms, 48 k-points, with a search for the band edges over many further k-points): 1.9 min on 16 vCPUs (Intel Xeon).", "Together these used 34 vCPU-minutes."]}}